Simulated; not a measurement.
{"formula": "Mg2(PO4)Cl", "space_group": "Pna2_1", "property": "band gap under pressure", "method": {"name": "r²SCAN, from cells of slightly less and more volume with the shape and atoms relaxed, at 0 K", "program": "dft", "known_error": "In our tests of r²SCAN on nine mostly stiff crystals without moments, the gap's dE/d ln V was on average 1.0 eV from the measured one and its dE/dP 7 meV per GPa, though a soft crystal's error per GPa can be many times that."}, "notes": ["The remaining notes are on the crystal's structure and ground state.", "The gap in r²SCAN is typically 20 to 30% too narrow, by our tests."], "values": {"gap_slope_with_pressure_meV_per_GPa": 85.8, "gap_slope_with_log_volume_eV": -7.01, "least_direct_gap_slope_with_log_volume_eV": -7.03, "hydrostatic_bulk_modulus_GPa": 81.7}, "structure": {"cell": {"a": 10.961, "b": 7.913, "c": 4.812}, "sites": [["Mg", "4a", 0.1213, 0.0978, 0], ["Mg", "4a", 0.1276, 0.6644, 0.007], ["P", "4a", 0.167, 0.88, 0.4516], ["O", "4a", 0.0425, 0.8781, 0.2945], ["O", "4a", 0.1521, 0.8808, 0.7679], ["O", "4a", 0.2305, 0.0405, 0.3457], ["O", "4a", 0.2335, 0.7215, 0.3465], ["Cl", "4a", 0.0623, 0.3775, 0.2544]], "relaxed_in": "r²SCAN", "starting_structure": "a calculated one from the Materials Project"}, "ground_state": {"method": "r²SCAN", "program": "dft", "energy_above_hull_meV_per_atom": 3, "band_gap_eV": 6.03, "magnetic_order": "none"}, "notes_on_the_results": {"notes": ["With 2% less and more volume (steps of 0.02 in ln V), and the shape and atoms relaxed, the pressure changes by +1.71 and −1.56 GPa, which is a bulk modulus of 81.7 GPa. Each 1% of volume changes a by 0.32%, b by 0.40% and c by 0.28%.", "The r²SCAN gap changes by +141 meV when squeezed and by −140 meV when stretched, so dE/d ln V is −7.01 eV and dE/dP is 85.8 meV per GPa.", "The least direct gap changes by +141 meV when squeezed and by −140 meV when stretched, so its dE/d ln V is −7.03 eV and its dE/dP is 86.0 meV per GPa."]}, "run_times": {"this_property": ["r²SCAN relaxation in a fixed cell, 6 runs (32 atoms, 96 k-points): from 19 s (1 step) to 45 s (4 steps) on 16 vCPUs (AMD EPYC), summing to 3.2 min.", "r²SCAN single point with band energies, 3 runs (32 atoms, bands at 30 k-points): from 15 s to 22 s (both of those: 45 k-points) on 16 vCPUs (AMD EPYC), summing to 53 s.", "Together these used 65 vCPU-minutes."]}}